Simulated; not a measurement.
{"formula": "ZnAlAsSe", "space_group": "R3m", "property": "point defect", "of": {"defect": "O on As's site"}, "method": {"name": "r²SCAN supercell at one k-point, searched from several starting structures in PBEsol, corrected for its size, and set against HSE06's band edges", "program": "VASP 6.6.1, with our DFT code for the band edges and the permittivity, and pydefect 0.10.1 for the correction", "known_error": "Twenty donors' levels were 0.15 eV from measured ones on average, but the seven deeper than 0.1 eV were 0.4 off and the worst 1.4; formation energies were 0.5 eV off for Schottky and Frenkel pairs, nearly all in halides, and a like calculation of neutral oxygen vacancies was 0.8 eV off."}, "notes": ["Charges from +1 to −1 were calculated, in a supercell of 48 atoms whose images lie 10.6 Å apart. There, at one mean-value k-point, away from Γ, VASP relaxed nine defect structures with PBEsol, and then, with r²SCAN, the best at each charge that the defect held. A relaxation stops, often at its first step in the second functional, once it is predicted to gain under 4 meV more in the first or 8 meV in the second, and that gain is counted. One that runs out of steps may have up to 50 meV left. The size correction (after Kumagai and Oba) uses a static permittivity of 10.0.", "O₂ is taken as no richer than at 1000 K and 1 bar, and all else is at 0 K.", "The remaining notes are on the crystal's structure and ground state.", "The gap in r²SCAN is typically 20 to 30% too narrow, by our tests."], "caution": "Some of these results are doubtful; see the notes after them.", "values": {"host_band_gap_eV": 2.42, "stable_charges": [1, -1], "transition_levels": [{"charges": "+1/-1", "above_valence_band_eV": 1.56, "below_conduction_band_eV": 0.86}], "formation_energy_with_fermi_level_at_valence_band_top_eV": {"+1": 1.33, "-1": 4.45}, "formation_energy_with_fermi_level_in_mid_gap_eV": 2.54, "growth_for_these_energies": {"favours_the_defect": "most", "chemical_potentials_from_elements_at_0_K_eV": {"O": -5.47, "As": -1.19}, "in_equilibrium_with": ["elemental Zn", "solid ZnSe from the Materials Project", "solid Al₂O₃ from the Materials Project", "solid ZnAl₂Se₄ from the Materials Project"]}}, "structure": {"cell": {"a": 4.011, "c": 19.629}, "sites": [["Zn", "3a", 0, 0, 0], ["Al", "3a", 0, 0, 0.496], ["As", "3a", 0, 0, 0.1234], ["Se", "3a", 0, 0, 0.6205]], "relaxed_in": "r²SCAN", "starting_structure": "a calculated one, made by putting other elements into a structure from the Materials Project or the Crystallography Open Database and relaxing it with the learned potential PET-OMat"}, "ground_state": {"method": "r²SCAN", "program": "our DFT code", "energy_above_hull_meV_per_atom": 1, "magnetic_order": "none"}, "notes_on_the_results": {"notes": ["Aligned by the mean electrostatic potential, HSE06's valence-band top lies 0.25 eV below r²SCAN's, and its conduction-band bottom 0.16 eV above r²SCAN's, whose gap is 2.00 eV with the supercell's settings. Unless it is said below, a deep level stays put while those edges move, so its depth changes by that edge's shift.", "The level (+1/−1) takes more than one electron at once (negative U), and there the charge 0 lies 0.21 eV higher with its electron self-trapped (and its self-interaction taken out).", "At a charge of +1, it has 3 Al at 1.93 Å, where As had 1 Zn at 2.42 Å and 3 Al at 2.44 Å (of which 1 Zn is now 3.78 Å away), and lies 0.6 Å off the site, and one Zn atom has moved 0.8 Å away from the defect's site. At a charge of −1, it has 2 Al at 1.74 Å, where As had 1 Zn at 2.42 Å and 3 Al at 2.44 Å (of which 1 Zn is now 2.93 Å away and 1 Al is now 3.00 Å away), and lies 1.0 Å off the site, and one Zn atom has moved 1.0 Å off its site.", "These energies put the crystal 1 meV per atom above its competing phases of other formulas, which is within the functional's error, so it is taken as level with them, which narrows the chemical potentials' range or fixes them.", "The following capture's numbers are only for information, and aren't settled, since one of its two states is never stable. At a charge of 0 the defect can capture a hole from the valence-band top, which frees 1.77 eV. The atoms then move, by 6.2 amu^½ Å in mass-weighted distance, and give 0.73 eV to phonons, so the emission peaks at 1.04 eV. Of that relaxation, 0.08 eV is the correction for the cell's size, mostly for the ions' polarisation beyond it. The motion and its forces are only those within the cell. By the forces that set off that motion, the phonons' mean energy is 25 meV, and so the Huang–Rhys factor is 29. That makes the band 0.32 eV wide at half its height in the cold, and 0.48 eV at 300 K. The two states' parabolas cross 0.37 eV up, which is the classical barrier to capture without light. Any error in HSE06's gap passes into these energies. This capture is at the level (+1/0), 1.77 eV above the valence-band top and 0.64 eV below the conduction-band bottom. That isn't among the levels above, since the state at a charge of 0 misses being stable by 0.21 eV where it comes nearest. In that state the electron traps itself. 36% of its orbital is on one Zn, with 10% on one O and 24% in all on three Se nearby. The Zn's 3 bonds to Se, of 2.38 Å, lengthen by 0.12 Å. The Zn moves 0.74 Å relative to those neighbours.", "With the Fermi level at the valence-band top, the formation energy is 3.10 eV at a charge of 0. By these runs that charge is never stable.", "Only the nearest neighbours are listed, so longer bonds may be left out. HSE06 often makes so wide a gap too narrow, by a few tenths of an eV or, in the widest, by over 2 eV, so levels may lie further from one edge or both than is given, and one just inside the true gap may be missed. The edges' error also passes into the formation energies of charged states, and of those with a shallow or localised carrier."]}, "run_times": {"this_property": ["Our DFT code, r²SCAN single point (4 atoms, 108 k-points): 3 s on 4 vCPUs (AMD EPYC 9R45).", "Our DFT code, HSE06 single point (4 atoms, 108 k-points): 9 s on 16 vCPUs (AMD EPYC).", "Our DFT code, r²SCAN single point with band energies (4 atoms, 196 k-points, bands at 4 k-points): 8 s on 4 vCPUs (AMD EPYC).", "Our DFT code, r²SCAN DFPT Γ-point phonons, permittivity and Born charges with their ground state (4 atoms, 196 k-points, further k-points of its own for the field's response): 57 s on 4 vCPUs (Intel Xeon 6975P-C).", "pydefect, finite-size charge corrections, 12 runs: 2 to 3 s each on 4 vCPUs (AMD EPYC), summing to 30 s.", "Its runs, timed or not, include those on the perfect crystal, and any on an element, but not those behind its hull of competing phases."]}}